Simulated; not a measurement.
{"formula": "W3MoSe4S4", "space_group": "P3m1", "property": "infrared spectrum", "method": {"name": "r²SCAN+rVV10, from the harmonic vibrations at Γ and the Born charges, with the response to a field in r²SCAN", "program": "dft", "known_error": "In our tests of r²SCAN on 200 measured infrared and Raman lines of 41 crystals, half of the frequencies were within 1.6% and nine in ten within 7%, soft ones worst, but no intensity was compared with a measurement."}, "notes": ["By symmetry, the optical modes are 11A1 + 11E, seen in both Raman and infrared spectra.", "Only a few kinds of bond are examined in naming a mode's motion, so it may also stretch others.", "The lines are at their harmonic, transverse frequencies. Stability away from Γ wasn't calculated. Intensities are areas, averaged over directions and for a mole of the formula as it's written. A relative one has the largest as 100. Brackets give the direction of the field that is absorbed. Only the main shares of the kinetic energy are given.", "The values leave out spin–orbit coupling.", "The remaining notes are on the crystal's structure and ground state.", "With spin–orbit coupling a gap in r²SCAN+rVV10 is usually too narrow, so it needn't be nearer the real one than the gap without."], "caution": "Some of these results are doubtful; see the notes after them.", "structure": {"cell": {"a": 3.232, "c": 25.643}, "sites": [["W", "1a", 0, 0, 0], ["W", "1a", 0, 0, 0.4918], ["W", "1b", "1/3", "2/3", 0.2501], ["Mo", "1b", "1/3", "2/3", 0.7416], ["Se", "1a", 0, 0, 0.6759], ["Se", "1a", 0, 0, 0.8072], ["Se", "1b", "1/3", "2/3", 0.0659], ["Se", "1b", "1/3", "2/3", 0.9341], ["S", "1a", 0, 0, 0.1899], ["S", "1a", 0, 0, 0.3102], ["S", "1b", "1/3", "2/3", 0.4316], ["S", "1b", "1/3", "2/3", 0.5519]], "relaxed_in": "r²SCAN+rVV10", "starting_structure": "a calculated one from the Alexandria database"}, "values": {"infrared_active_lines": 22, "strongest_line_cm-1": 293, "its_intensity_km_per_mol": 94.5, "total_intensity_km_per_mol": 151, "highest_polar_longitudinal_frequency_cm-1": 431, "lines": [{"frequency_cm-1": 16, "symmetry": "E (⊥ c)", "relative_intensity": 0, "raman_active": true, "kinetic_energy": "W 63%, Se 24%"}, {"frequency_cm-1": 18, "symmetry": "E (⊥ c)", "relative_intensity": 0, "raman_active": true, "kinetic_energy": "W 39%, Se 30%, Mo 18%"}, {"frequency_cm-1": 24, "symmetry": "E (⊥ c)", "relative_intensity": 0, "raman_active": true, "kinetic_energy": "W 50%, Se 25%"}, {"frequency_cm-1": 28, "symmetry": "A1 (∥ c)", "relative_intensity": 0, "raman_active": true, "kinetic_energy": "W 62%, Se 26%"}, {"frequency_cm-1": 31, "symmetry": "A1 (∥ c)", "relative_intensity": 0, "raman_active": true, "kinetic_energy": "W 37%, Se 31%, Mo 19%"}, {"frequency_cm-1": 42, "symmetry": "A1 (∥ c)", "relative_intensity": 0, "raman_active": true, "kinetic_energy": "W 54%, Se 22%, S 15%"}, {"frequency_cm-1": 172, "symmetry": "E (⊥ c)", "relative_intensity": 0, "raman_active": true, "kinetic_energy": "Se 100%"}, {"frequency_cm-1": 177, "symmetry": "E (⊥ c)", "relative_intensity": 0, "raman_active": true, "kinetic_energy": "Se 100%"}, {"frequency_cm-1": 247, "symmetry": "A1 (∥ c)", "relative_intensity": 0, "raman_active": true, "kinetic_energy": "Se 100%", "motion": "stretches Mo–Se"}, {"frequency_cm-1": 252, "symmetry": "E (⊥ c)", "relative_intensity": 32, "raman_active": true, "kinetic_energy": "Se 54%, W 46%"}, {"frequency_cm-1": 255, "symmetry": "A1 (∥ c)", "relative_intensity": 0, "raman_active": true, "kinetic_energy": "Se 100%"}, {"frequency_cm-1": 290, "symmetry": "E (⊥ c)", "relative_intensity": 0, "raman_active": true, "kinetic_energy": "S 100%", "motion": "stretches W–S"}, {"frequency_cm-1": 291, "symmetry": "E (⊥ c)", "relative_intensity": 0, "raman_active": true, "kinetic_energy": "S 100%", "motion": "stretches W–S"}, {"frequency_cm-1": 293, "symmetry": "E (⊥ c)", "relative_intensity": 100, "raman_active": true, "kinetic_energy": "Mo 62%, Se 38%", "motion": "stretches Mo–Se"}, {"frequency_cm-1": 315, "symmetry": "A1 (∥ c)", "relative_intensity": 3, "raman_active": true, "kinetic_energy": "Se 54%, W 46%"}, {"frequency_cm-1": 346, "symmetry": "E (⊥ c)", "relative_intensity": 11, "raman_active": true, "kinetic_energy": "S 74%, W 26%", "motion": "stretches W–S"}, {"frequency_cm-1": 346, "symmetry": "E (⊥ c)", "relative_intensity": 0, "raman_active": true, "kinetic_energy": "S 74%, W 26%", "motion": "stretches W–S"}, {"frequency_cm-1": 360, "symmetry": "A1 (∥ c)", "relative_intensity": 6, "raman_active": true, "kinetic_energy": "Mo 62%, Se 38%", "motion": "stretches Mo–Se"}, {"frequency_cm-1": 418, "symmetry": "A1 (∥ c)", "relative_intensity": 0, "raman_active": true, "kinetic_energy": "S 100%", "motion": "stretches W–S"}, {"frequency_cm-1": 421, "symmetry": "A1 (∥ c)", "relative_intensity": 0, "raman_active": true, "kinetic_energy": "S 99%", "motion": "stretches W–S"}, {"frequency_cm-1": 428, "symmetry": "A1 (∥ c)", "relative_intensity": 7, "raman_active": true, "kinetic_energy": "S 75%, W 25%", "motion": "stretches W–S"}, {"frequency_cm-1": 431, "symmetry": "A1 (∥ c)", "relative_intensity": 0, "raman_active": true, "kinetic_energy": "S 76%, W 24%", "motion": "stretches W–S"}]}, "ground_state": {"method": "r²SCAN+rVV10", "program": "dft", "energy_above_hull_meV_per_atom": 14, "magnetic_order": "none"}, "notes_on_the_results": {"notes": ["The Born charges, as means over directions and each element's atoms, are −0.56 for W, −1.33 for Mo, 0.56 for Se and 0.19 for S. A line's dipole needn't follow from the mean Born charges, since their principal values run from −1.15 to −0.36 for W, from −1.70 to −0.59 for Mo and from 0.23 to 0.85 for Se.", "The lowest vibration at Γ, at 16 cm⁻¹, is too near zero to tell whether the crystal would distort.", "The remaining notes are on the crystal's structure and ground state.", "The crystal's relaxation moved far from the starting structure.", "At its size, the gap in r²SCAN+rVV10 is typically 20 to 40% too narrow, by our tests, and can be under half the real one."]}, "run_times": {"this_property": ["r²SCAN+rVV10 finite-difference Γ-point phonons with their ground state (12 atoms, 144 k-points): 2.3 min on 16 vCPUs (Intel Xeon).", "r²SCAN DFPT permittivity and Born charges with their ground state (12 atoms, 144 k-points, further k-points of its own for the field's response): 49 s on 16 vCPUs (Intel Xeon).", "Together these used 50 vCPU-minutes."]}}